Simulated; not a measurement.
{"formula": "BaSc2S3", "space_group": "P-3m1", "property": "Bader charges", "method": {"name": "r²SCAN, with Bader's analysis of the density", "program": "our DFT code", "known_error": "In our tests on over 100 crystals, our DFT code's and VASP's mean charges of an element differed by 0.01 e in the median, and by about 0.3 e at most, in perchlorates, where our DFT code's match a calculation with all the electrons."}, "notes": ["Sites are numbered by element in the order of the structure's list, and are given only where an element's atoms differ by 0.05 e or more.", "A Bader charge is not an oxidation state: in a salt it's usually smaller, and in an alloy it also counts how the atoms share the space.", "Our own script averages the atoms' charges, and gives any maximum of the density on a bond between two like atoms of a non-metal or metalloid to those atoms.", "Electrons between the atoms, as in an electride, count as an atom's unless the density has a maximum there."], "structure": {"cell": {"a": 3.848, "c": 10.057}, "sites": [["Ba", "1a", 0, 0, 0], ["Sc", "2d", "1/3", "2/3", 0.3539], ["S", "1b", 0, 0, 0.5], ["S", "2d", "1/3", "2/3", 0.7848]], "relaxed_in": "r²SCAN", "starting_structure": "a calculated one from the Open Quantum Materials Database"}, "values": {"mean_charges_e": {"Ba": 1.18, "Sc": 1.7, "S": -1.53}, "charges_of_unlike_sites_e": {"S1": -1.6, "S2": -1.5}, "mean_basin_volumes_Å3": {"Ba": 26.0, "Sc": 11.0, "S": 27.0}}, "ground_state": {"method": "r²SCAN", "program": "our DFT code", "energy_above_hull_meV_per_atom": 89, "magnetic_order": "none"}, "run_times": {"this_property": ["Our DFT code, r²SCAN single point with Bader charges (6 atoms, 845 k-points): 22 s on 4 vCPUs (Intel Xeon)."]}}